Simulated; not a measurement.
{"formula": "Sn", "space_group": "Fd-3m", "property": "the elastic constants, and the bulk, shear and Young's moduli, in a hybrid", "method": {"name": "small strains in a hybrid, starting from the crystal as relaxed in r²SCAN0", "program": "dft", "run_in": "r²SCAN0", "as_run": ["The DFT code strained the relaxed crystal in r²SCAN0. Its stresses are corrected for a coarse k-mesh by runs of r²SCAN. r²SCAN has next to no gap there, so that correction is rough. With unscreened exchange a metal's shear constants may be further off."], "in_general": "The crystal is strained slightly along each independent direction, in the hybrid that relaxed it and its own magnetic order. Each cell's atoms are relaxed on a coarse k-mesh, and r²SCAN's change of stress on a fine one corrects for that, except in a magnetic or correlated insulator, or where a strain nearly closes r²SCAN's gap. The moduli are Hill's means at 0 K. The DFT code relaxes the crystal and each strained cell's atoms, and gives the stresses. Our own scripts combine them and fit the constants."}, "caution": "Some of these results are doubtful; see the notes after them.", "values": {"bulk_modulus_in_GPa": 48, "shear_modulus_in_GPa": 32, "Young's_modulus_in_GPa": 78}, "structure": {"origin_choice": 2, "cell": {"a": 6.504}, "sites": [["Sn", "8a", 0.125, 0.125, 0.125]], "relaxed_in": "r²SCAN0", "starting_structure": "a measured one from the Crystallography Open Database"}, "notes_on_the_results": {"notes": ["The DFT code strained the relaxed crystal in r²SCAN0. Its stresses are corrected for a coarse k-mesh by runs of r²SCAN. r²SCAN has next to no gap there, so that correction is rough. With unscreened exchange a metal's shear constants may be further off.", "Elastic constants in GPa (atoms relaxed under strains of about 2%): C₁₁ = 78.1, C₁₂ = 33.6, C₄₄ = 40.2.", "A polycrystal, by Hill's mean: bulk modulus 48.4 GPa, shear modulus 31.7 GPa, Young's modulus 78.1 GPa, Poisson's ratio 0.23.", "With 1,000 k-points on the coarse mesh in place of 729, the bulk and shear moduli are 48.6 and 31.5 GPa, and single strains' stiffnesses move by up to 1%.", "Held at the hybrid's lattice and not its own, and with its atoms relaxed, r²SCAN gives a bulk modulus of 49.2 GPa and a shear modulus of 26.4 GPa."], "on_the_method": {"caveats": ["With 1,000 k-points on the coarse mesh in place of 729, the bulk and shear moduli are 48.6 and 31.5 GPa, and single strains' stiffnesses move by up to 1%."]}}, "run_times": {"this_calculation": ["r²SCAN relaxation in a fixed cell for the elastic constants (2 atoms, 18×18×18 k-mesh, 1 step): 12 s on 4 vCPUs (Intel Xeon).", "r²SCAN relaxation in a fixed cell for the elastic constants, 2 runs (2 atoms, 18×18×18 k-mesh, 4 steps): 41 to 79 s each on 16 vCPUs (AMD EPYC).", "r²SCAN0 relaxation in a fixed cell for the elastic constants, 2 runs (2 atoms, 9×9×9 k-mesh, 3 steps): 1.7 to 2.8 min each on 16 vCPUs.", "r²SCAN single point for the elastic constants, 6 runs (2 atoms): from 3 s (10×10×10 k-mesh) to 25 s (18×18×18 k-mesh) on 4 vCPUs, summing to 67 s.", "r²SCAN0 single point for the elastic constants, 2 runs (2 atoms, 10×10×10 k-mesh): 41 to 61 s each on 16 vCPUs (AMD EPYC).", "Together these used 2.3 vCPU-hours."]}}